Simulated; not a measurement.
{"reaction": "Ru(EtCp)(dmpd) + HF → Ru(dmpd)F + EtCpH", "what": "Exchange of EtCp in (2,4-dimethylpentadienyl)(ethylcyclopentadienyl)ruthenium (DER) with HF, in the gas", "ligands": {"EtCp": "ethylcyclopentadienyl", "dmpd": "2,4-dimethylpentadienyl"}, "about": "Each species is calculated as one uncharged molecule in vacuum, in its lowest form found, whatever its form in a real solid, liquid or vapour. Molecules are chosen to fill series, and some have never been made.", "series": ["Exchange of EtCp in Ru(EtCp)(dmpd) with a co-reactant, in the gas"], "method": {"program": "The DFT code, in Gaussian basis sets, with all electrons and scalar relativity (X2C).", "structures": "Shapes, conformers and spins were searched with the learned potential OrbMol-v2. The lowest few of each spin were then relaxed in PBE0-D3(BJ), which also gave the harmonic vibrations. That used x2c-TZVPPall on C and H, and the energies' basis on other atoms.", "energies": "Single points on those structures, each with a search for lower electronic states, in x2c-TZVPPall (quadruple zeta from K on) with added diffuse functions, and with no counterpoise correction. Open shells are unrestricted, and so is a singlet where that lowers it. Each species has the spin that is lowest in ωB97M-V, which is the main method. ωB97M(2) is a double hybrid. Its second-order term can fail badly for a partly filled d shell, above all in the first row.", "CCSD(T)": "On restricted Hartree–Fock orbitals, in x2c-TZVPPall, plus MP2's change on going to x2c-QZVPPall with added diffuse functions. Hf to Hg instead have cc-pwCVTZ-PP and cc-pwCVQZ-PP, with core potentials. The valence is correlated, with any shells just under it, and the rest is frozen. It isn't extrapolated to a complete basis.", "thermal_terms": "An ideal gas at 1 bar, of rigid rotors with PBE0-D3(BJ)'s unscaled harmonic vibrations. The entropy of modes under about 100 cm⁻¹ is damped by Grimme's formula. Only one conformer counts, so entropies and free energies of floppy molecules are rough. All the methods share these terms, and the spin–orbit shift.", "charges_and_bond_orders": "Intrinsic charges and spin populations come from the DFT code's own form of intrinsic atomic orbitals, and bond orders are Wiberg–Mayer indices in similar orbitals.", "spin_orbit_coupling": "Its shift is that of self-consistent two-component PBE0, in a triple-zeta basis with spin–orbit core potentials on heavy atoms. A light degenerate radical has its first-order lowering instead, and a free F, Cl or Br atom has its hydride's shift plus that lowering (an atom's from the DFT code's built-in PBE atom)."}, "check_against_measurements": "This reaction counts as unchecked, as the check had too few cases like it. On 30 measured exchange enthalpies (nearly all the mean, per ligand, of replacing all of a centre's halides, methyls or hydrides with HF or water), ωB97M-V is off by a mean of 5 kJ/mol (11%), and passes the marks that were set beforehand.", "check_of_the_search": "Of 139 random reactions that were searched again, with 2.5 times the effort and other random starts, 0 of 263 species and 2 of 32 saddles came out over 4 kJ/mol lower. The largest fall in a barrier was 41 kJ/mol (13%). The reaction enthalpies moved by a mean of 0.1 kJ/mol (0.04%). That leaves out 1 whose repeat hadn't ended.", "products_less_reactants": {"enthalpy_at_298_K_kJ_per_mol": {"ωB97M-V": 210.7, "PBE0-D3(BJ)": 205.2, "r²SCAN-D4": 183.5, "ωB97M(2)": 240.6, "CCSD(T)": 228.6}, "agreement": "The 5 values agree on its sign. They span 57 kJ/mol, or 27% of ωB97M-V's.", "its_parts_kJ_per_mol": {"ωB97M-V electronic energy": 211.5, "spin–orbit shift": -0.3, "PBE0-D3(BJ) zero-point energy": 1.7, "heating to 298 K": -2.3}, "PBE0-D3(BJ)_entropy_at_298_K_J_per_mol_K": 64, "ωB97M-V_Gibbs_energy_at_1_bar_kJ_per_mol": {"298 K": 192, "500 K": 179, "700 K": 167}, "D3(BJ)_dispersion's_part_of_PBE0's_value_kJ_per_mol": 25.8}, "barrier": {"path": "One step, in the reactant's spin, in which one molecule of the co-reactant binds to the centre, and passes a hydrogen to the leaving ligand's donor atom. No other mechanism was searched, and one may be faster. Any complex of the two reactants isn't calculated here. Where a Lewis acid meets a base such as NH3 or H2O, the barrier from their complex can be higher by 100 kJ/mol or more.", "search": "It's the lowest found in 32 tries with the learned potential OrbMol-v2, refined in PBE0-D3(BJ). Only the potential's own saddle, which lies close by, was followed downhill to both sides.", "check_against_measurements": "This kind of step is unchecked, as the check had no such case. A check on 9 measured activation energies (of β-hydride elimination from alkyls of B, Al and Ga, and of the decay of SiH4, Si2H6 and GeH4) missed its marks, as only 5 gave a saddle in PBE0. With ωB97M-V added for such saddles, 9 of the same cases give one, and ωB97M-V is off by a mean of 10 kJ/mol (6.3%), and most on Si2H6, whose saddle lies under its products. Its changes between like molecules are 83% off, and too few are clear for a verdict.", "notes": ["In enthalpy the saddle lies below the separate products, so parting those takes more than this barrier."], "from_the_separate_reactants_to_the_saddle_without_tunnelling": {"enthalpy_at_298_K_kJ_per_mol": {"ωB97M-V": 138.0, "PBE0-D3(BJ)": 130.0, "r²SCAN-D4": 98.7, "ωB97M(2)": 148.9, "CCSD(T)": 151.2}, "agreement": "The 5 values agree on its sign. They span 52 kJ/mol, or 38% of ωB97M-V's.", "its_parts_kJ_per_mol": {"ωB97M-V electronic energy": 147.0, "spin–orbit shift": -0.2, "PBE0-D3(BJ) zero-point energy": -4.8, "heating to 298 K": -4.0}, "PBE0-D3(BJ)_entropy_at_298_K_J_per_mol_K": -141, "ωB97M-V_Gibbs_energy_at_1_bar_kJ_per_mol": {"298 K": 180, "500 K": 210, "700 K": 240}, "D3(BJ)_dispersion's_part_of_PBE0's_value_kJ_per_mol": -5.2}, "saddle_in_PBE0-D3(BJ)": {"imaginary_wavenumber_cm⁻¹": 904, "breaking": [{"bond": "F–H", "length_Å": 1.209, "order": 0.32}, {"bond": "Ru–C", "length_Å": 2.972, "order": 0.03}], "forming": [{"bond": "C–H", "length_Å": 1.312, "order": 0.46}, {"bond": "Ru–F", "length_Å": 2.154, "order": 0.23}], "moving_hydrogen's_intrinsic_charge_e": 0.34, "centre's_intrinsic_charge_e": 0.75, "atoms_Å": "Ru 0.000 0.000 0.000; C -1.701 2.420 0.291; C -2.476 1.200 0.377; C -3.383 0.866 1.510; C -3.859 -0.575 1.539; C -2.169 0.393 -0.716; C -1.238 1.108 -1.556; C -0.945 2.315 -0.940; H -2.051 3.366 0.690; H -2.866 1.108 2.443; H -4.244 1.544 1.469; H -3.011 -1.260 1.586; H -4.441 -0.822 0.649; H -4.493 -0.755 2.408; H -2.634 -0.551 -0.952; H -0.917 0.802 -2.539; H -0.282 3.074 -1.331; C 0.098 -1.544 -1.445; C 1.328 -0.833 -1.391; C 1.886 -0.120 -2.586; C 2.020 -0.686 -0.150; C 1.506 -1.019 1.131; C 2.223 -0.462 2.325; C 0.237 -1.651 1.287; H -0.459 -1.436 -2.373; H -0.002 -2.531 -1.013; H 1.099 0.129 -3.298; H 2.594 -0.773 -3.105; H 2.409 0.796 -2.308; H 2.905 -0.058 -0.162; H 2.825 0.412 2.073; H 2.883 -1.230 2.738; H 1.512 -0.173 3.096; H -0.012 -2.585 0.805; H -0.185 -1.558 2.285; F 0.017 1.333 1.692; H -0.800 2.058 1.174"}}, "rates": {"method": "Transition-state theory for this one path, with no tunnelling or recrossing, for a free precursor molecule in 100 Pa of the co-reactant. It's capped where the step or its reverse would outrun the collisions of hard spheres 5 Å across. Where the two bind by over about 90 kJ/mol, most of the precursor can be held as their complex, and reacts more slowly than this. It's the forward rate alone, in the high-pressure limit, so a small molecule at a reactor's pressure can be far slower, and a surface far faster. The rates aren't checked against measurements, and an error of 10 kJ/mol changes one 8-fold at 300 °C. The methods share their entropies, whose error can be tenfold too, and isn't in the spread.", "200 °C": {"log10_of_the_rate_per_s": {"ωB97M-V": -13.3, "PBE0-D3(BJ)": -12.7, "r²SCAN-D4": -10.3, "ωB97M(2)": -16.6, "CCSD(T)": -15.2}, "spread_across_methods_in_powers_of_ten": 6.3, "in_ωB97M-V": {"set_by": "the products' parting", "ΔH_kJ_per_mol": 208, "log10_of_the_prefactor_of_exp(−ΔH/RT)_per_s": 9.7}}, "300 °C": {"log10_of_the_rate_per_s": {"ωB97M-V": -10.1, "PBE0-D3(BJ)": -9.4, "r²SCAN-D4": -6.8, "ωB97M(2)": -12.0, "CCSD(T)": -11.3}, "spread_across_methods_in_powers_of_ten": 5.2, "in_ωB97M-V": {"set_by": "the saddle", "ΔH_kJ_per_mol": 137, "log10_of_the_prefactor_of_exp(−ΔH/RT)_per_s": 2.4}}, "400 °C": {"log10_of_the_rate_per_s": {"ωB97M-V": -8.2, "PBE0-D3(BJ)": -7.6, "r²SCAN-D4": -5.1, "ωB97M(2)": -9.0, "CCSD(T)": -9.2}, "spread_across_methods_in_powers_of_ten": 4.1, "in_ωB97M-V": {"set_by": "the saddle", "ΔH_kJ_per_mol": 138, "log10_of_the_prefactor_of_exp(−ΔH/RT)_per_s": 2.5}}}, "species": [{"species": "Ru(EtCp)(dmpd)", "name": "(2,4-dimethylpentadienyl)(ethylcyclopentadienyl)ruthenium (DER)", "formula": "C14H20Ru", "spin": "singlet", "spins_tried": ["singlet", "triplet", "quintet"], "starts_relaxed": {"by the learned potential": 50, "by DFT, until clearly higher": 10}, "in_PBE0-D3(BJ)": {"bonds_to_the_centre": [{"ligand": "EtCp", "count": 1, "binds": "by 5 of its 5 possible donor atoms", "distances_Å": {"Ru–C": [2.184, 2.194, 2.194, 2.196, 2.214]}, "sum_of_those_bonds'_orders": 1.52, "ligand's_intrinsic_charge_e": -0.28}, {"ligand": "dmpd", "count": 1, "binds": "by 5 of its 5 possible donor atoms", "distances_Å": {"Ru–C": [2.143, 2.145, 2.157, 2.158, 2.165]}, "sum_of_those_bonds'_orders": 2.08, "ligand's_intrinsic_charge_e": -0.38}], "angles_degrees": {"EtCp–Ru–dmpd": [174]}, "centre's_charge_e": {"intrinsic": 0.66, "Bader": 0.68}, "dipole_moment_D": 0.98, "highest_filled_level_eV": -5.67, "orbital_gap_eV": 5.46, "zero_point_energy_kJ_per_mol": 794.5, "entropy_at_298_K_J_per_mol_K": 512, "strongest_harmonic_infrared_bands_[cm⁻¹,km/mol]": [[820, 31], [3029, 32], [3039, 72], [3126, 64], [3135, 68]], "atoms_Å": "Ru 0.000 0.000 0.000; C -0.755 1.883 0.842; C -1.859 0.993 0.677; C -2.767 0.521 1.766; C -3.389 -0.841 1.517; C -1.957 0.697 -0.707; C -0.925 1.401 -1.398; C -0.184 2.142 -0.436; H -0.428 2.300 1.782; H -2.206 0.508 2.704; H -3.559 1.267 1.899; H -2.611 -1.591 1.367; H -4.023 -0.834 0.629; H -4.010 -1.144 2.361; H -2.685 0.043 -1.160; H -0.755 1.388 -2.463; H 0.648 2.797 -0.640; C 0.215 -1.853 -1.083; C 1.432 -1.118 -1.140; C 2.002 -0.680 -2.457; C 2.065 -0.649 0.047; C 1.511 -0.682 1.359; C 2.156 0.170 2.414; C 0.302 -1.384 1.628; H -0.303 -1.953 -2.033; H 0.102 -2.718 -0.447; H 1.209 -0.567 -3.197; H 2.696 -1.436 -2.837; H 2.540 0.266 -2.378; H 2.931 -0.011 -0.092; H 2.676 1.029 1.987; H 2.882 -0.421 2.982; H 1.409 0.532 3.120; H 0.166 -2.413 1.333; H -0.154 -1.153 2.588"}}, {"species": "HF", "name": "hydrogen fluoride", "formula": "HF", "smiles": "F", "spin": "singlet"}, {"species": "Ru(dmpd)F", "name": "(2,4-dimethylpentadienyl)fluororuthenium", "formula": "C7H11FRu", "spin": "singlet", "spins_tried": ["singlet", "triplet", "quintet"], "starts_relaxed": {"by the learned potential": 38, "by DFT, until clearly higher": 5}, "in_PBE0-D3(BJ)": {"bonds_to_the_centre": [{"ligand": "dmpd", "count": 1, "binds": "by 5 of its 5 possible donor atoms", "distances_Å": {"Ru–C": [2.048, 2.048, 2.11, 2.11, 2.176]}, "sum_of_those_bonds'_orders": 2.78, "ligand's_intrinsic_charge_e": -0.14}, {"ligand": "F", "count": 1, "distances_Å": {"Ru–F": 1.898}, "bond_order": 0.55, "relaxed_force_constant_N_per_m": 333, "ligand's_intrinsic_charge_e": -0.61}], "angles_degrees": {"F–Ru–dmpd": [155]}, "centre's_charge_e": {"intrinsic": 0.75, "Bader": 0.88}, "dipole_moment_D": 4.1, "highest_filled_level_eV": -5.79, "orbital_gap_eV": 4.33, "zero_point_energy_kJ_per_mol": 428.8, "entropy_at_298_K_J_per_mol_K": 411, "strongest_harmonic_infrared_bands_[cm⁻¹,km/mol]": [[591, 113], [630, 29], [1040, 29], [3043, 38], [3111, 45]], "atoms_Å": "Ru 0.000 0.000 0.000; C 0.296 -1.833 0.864; C 1.285 -1.666 -0.160; C 2.745 -1.659 0.181; C 0.903 -1.316 -1.479; C -0.386 -0.884 -1.877; C -0.514 -0.133 -3.170; C -1.499 -0.992 -0.981; H -0.540 -2.512 0.750; H 0.681 -1.808 1.882; H 2.904 -1.263 1.186; H 3.331 -1.067 -0.523; H 3.134 -2.682 0.173; H 1.715 -1.061 -2.153; H -1.241 0.676 -3.074; H -0.880 -0.802 -3.954; H 0.436 0.290 -3.498; H -1.777 -1.933 -0.522; H -2.361 -0.382 -1.245; F -0.735 1.208 1.266"}}, {"species": "EtCpH", "name": "1-ethylcyclopentadiene", "formula": "C7H10", "smiles": "CCC1=CC=CC1", "spin": "singlet"}], "run_times": ["search over shapes, conformers and spins, with the learned potential OrbMol-v2, 4 runs (2 to 35 atoms): 10 to 412 s each on 4 vCPUs (AMD EPYC).", "PBE0-D3(BJ) relaxations and vibrations, in the DFT code (35 atoms): 1,211 s on 16 vCPUs (AMD EPYC).", "single points in four functionals, with PBE0's charges and bond orders, in the DFT code, 2 runs (35 to 37 atoms): 325 to 496 s each on 16 vCPUs (AMD EPYC).", "PBE0-D3(BJ) relaxations and vibrations, in the DFT code (2 atoms): 4 s on 4 vCPUs (AMD EPYC).", "single points in four functionals, with PBE0's charges and bond orders, in the DFT code (2 atoms): 9 s on 4 vCPUs (AMD EPYC).", "PBE0-D3(BJ) relaxations and vibrations, in the DFT code, 2 runs (17 to 20 atoms): 26 to 731 s each on 8 vCPUs (AMD EPYC).", "single points in four functionals, with PBE0's charges and bond orders, in the DFT code, 2 runs (17 to 20 atoms): 40 to 556 s each on 8 vCPUs (AMD EPYC).", "PBE0 single points without and with spin–orbit coupling, in the DFT code, 2 runs (35 to 37 atoms): 20 to 35 s each on 16 vCPUs (AMD EPYC).", "CCSD(T) in a triple-zeta basis, and MP2 in a quadruple-zeta one, in the DFT code, 2 runs (35 to 37 atoms): 172 to 178 s each on one H200.", "PBE0 single points without and with spin–orbit coupling, in the DFT code, 2 runs (2 to 17 atoms): 3 to 6 s each on 4 vCPUs (AMD EPYC).", "CCSD(T) in a triple-zeta basis, and MP2 in a quadruple-zeta one, in the DFT code (2 atoms): 3 s on 4 vCPUs (AMD EPYC).", "PBE0 single points without and with spin–orbit coupling, in the DFT code (20 atoms): 25 s on 8 vCPUs (AMD EPYC).", "CCSD(T) in a triple-zeta basis, and MP2 in a quadruple-zeta one, in the DFT code (20 atoms): 410 s on 32 vCPUs (AMD EPYC).", "CCSD(T) in a triple-zeta basis, and MP2 in a quadruple-zeta one, in the DFT code (17 atoms): 94 s on 16 vCPUs (AMD EPYC).", "search for the saddle point, with the learned potential OrbMol-v2 (37 atoms): 670 s on 4 vCPUs (Intel Xeon).", "PBE0-D3(BJ) saddle search and vibrations, in the DFT code (37 atoms): 325 s on 16 vCPUs (AMD EPYC)."]}